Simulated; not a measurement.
{"formula": "KP4N7", "space_group": "Pnma", "property": "electronic permittivity and Born charges", "method": {"name": "HSE06 perturbation theory, with the ions held, on the structure from r²SCAN", "program": "dft", "known_error": "In our tests of HSE06 on 19 crystals without moments, the electronic permittivity was typically 2% from the measured one, and at worst 35% too low."}, "notes": ["The indices and the reflectance, at normal incidence, hold well below the gap and above the vibrations, and the polarisability is by Clausius and Mossotti's relation. A single permittivity is a mean over directions, and the single index and the reflectance follow from the mean electronic permittivity. The principal indices are listed lowest first, and the birefringence is their spread.", "Tensors have x along a and y in the plane of a and b, and a Born tensor is that of the atom at its site's listed position, with a row for each direction of the field. An element's sites are numbered in the structure's order.", "The structure's stability wasn't tested in HSE06.", "The remaining notes are on the crystal's structure and ground state.", "The gap in r²SCAN is typically 20 to 30% too narrow, by our tests."], "caution": "Some of these results are doubtful; see the notes after them.", "values": {"electronic_permittivity": 3.74, "refractive_index": 1.93, "principal_refractive_indices": [1.923, 1.936, 1.939], "birefringence": 0.017, "reflectance_below_the_gap": 0.101, "electronic_polarisability_Å3_per_formula_unit": 16.1, "electronic_permittivity_tensor": [[3.76, 0, 0], [0, 3.75, 0], [0, 0, 3.7]], "born_charges_e": [{"site": "K", "mean": 1.28, "tensor": [[1.27, 0, -0.03], [0, 1.32, 0], [-0.04, 0, 1.23]]}, {"site": "P1", "mean": 4.18, "tensor": [[3.99, -0.22, -0.48], [0.74, 4.84, 0.75], [0.09, -0.09, 3.73]]}, {"site": "P2", "mean": 3.86, "tensor": [[4.21, -0.54, 0.22], [-0.07, 3.28, -0.04], [-0.12, -0.3, 4.08]]}, {"site": "N1", "mean": -2.55, "tensor": [[-1.52, 0, 0.06], [0, -4.68, 0], [0.11, 0, -1.44]]}, {"site": "N2", "mean": -2.49, "tensor": [[-3.41, 1.25, 0.27], [1.03, -2.4, 0.05], [0.26, -0.01, -1.66]]}, {"site": "N3", "mean": -2.4, "tensor": [[-1.74, 0.38, 0.43], [0.17, -2.31, -1.01], [0.38, -0.98, -3.14]]}, {"site": "N4", "mean": -2.52, "tensor": [[-2.93, 0.59, 0.52], [0.47, -1.73, 0.42], [0.11, 0.63, -2.9]]}]}, "structure": {"cell": {"a": 9.86, "b": 12.261, "c": 4.674}, "sites": [["K", "4c", 0.1522, 0.25, 0.238], ["P", "8d", 0.0883, 0.6307, 0.212], ["P", "8d", 0.1564, 0.0005, 0.7193], ["N", "4c", 0.3664, 0.25, 0.797], ["N", "8d", 0.0617, 0.1035, 0.6807], ["N", "8d", 0.1118, 0.6065, 0.8795], ["N", "8d", 0.199, 0.5424, 0.3821]], "relaxed_in": "r²SCAN", "starting_structure": "a calculated one from the Materials Project"}, "ground_state": {"method": "r²SCAN", "program": "dft", "energy_above_hull_meV_per_atom": 0, "magnetic_order": "none"}, "notes_on_the_results": {"notes": ["Those differ slightly, which adds to the error of any difference between the runs, and can by itself fail a check.", "The field's k-mesh was a little too coarse. So HSE06's response is corrected by two thirds of the change that r²SCAN shows from that mesh to a converged one, since HSE06's electronic permittivity changed by about that share in our tests. Uncorrected, the mean electronic permittivity is 3.72."]}, "run_times": {"this_property": ["HSE06 single point (48 atoms, 6 k-points): 19 s on 16 vCPUs (Intel Xeon).", "HSE06 DFPT permittivity and Born charges with their ground state (48 atoms, 6 k-points): 18 min on 16 vCPUs (Intel Xeon).", "r²SCAN DFPT permittivity and Born charges with their ground state (48 atoms, 6 k-points): 1.8 min on 16 vCPUs (Intel Xeon).", "r²SCAN DFPT permittivity and Born charges with their ground state (48 atoms, 16 k-points, further k-points of its own for the field's response): 36 s on 16 vCPUs (AMD EPYC).", "Together these used 5.6 vCPU-hours."]}}